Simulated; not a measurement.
{"formula": "CdInPS", "space_group": "R3m", "property": "point defect", "of": {"defect": "Y on Cd's site"}, "method": {"name": "r²SCAN+rVV10 supercell at one k-point, searched from several starting structures in PBEsol, corrected for its size, and set against HSE06's band edges", "program": "VASP 6.6.1, with our DFT code for the band edges and the permittivity, and pydefect 0.10.1 for the correction"}, "notes": ["Charges from +1 to −1 were calculated, in a supercell of 48 atoms whose images lie 11.0 Å apart. There, at one mean-value k-point, away from Γ, VASP relaxed ten defect structures with PBEsol, and then, with r²SCAN+rVV10, the best at each charge that the defect held. A relaxation stops, often at its first step in the second functional, once it is predicted to gain under 4 meV more in the first or 8 meV in the second, and that gain is counted. One that runs out of steps may have up to 50 meV left. The size correction (after Kumagai and Oba) uses a static permittivity of 10.6 to 10.8 by axis.", "Only the nearest neighbours are listed, so longer bonds may be left out.", "The remaining notes are on the crystal's structure and ground state.", "The gap in r²SCAN+rVV10 is typically 20 to 30% too narrow, by our tests."], "caution": "Some of these results are doubtful; see the notes after them.", "structure": {"cell": {"a": 4.148, "c": 20.371}, "sites": [["Cd", "3a", 0, 0, 0], ["In", "3a", 0, 0, 0.4966], ["P", "3a", 0, 0, 0.1242], ["S", "3a", 0, 0, 0.6208]], "relaxed_in": "r²SCAN+rVV10", "starting_structure": "a calculated one, made by putting other elements into a structure from the Materials Project or the Crystallography Open Database and relaxing it with the learned potential PET-OMat"}, "values": {"host_band_gap_eV": 1.58, "stable_charges": [1, 0], "transition_levels": [{"charges": "+1/0", "above_valence_band_eV": 1.56, "below_conduction_band_eV": 0.01, "kind": "shallow donor"}], "formation_energy_with_fermi_level_at_valence_band_top_eV": {"+1": 0.26, "0": 1.83}, "formation_energy_with_fermi_level_in_mid_gap_eV": 1.05, "growth_for_these_energies": {"favours_the_defect": "most", "chemical_potentials_from_elements_at_0_K_eV": {"Y": -3.71, "Cd": 0.0}, "in_equilibrium_with": ["the phases into which the crystal would decompose, in its place", "elemental Cd", "solid CdS from the Materials Project", "solid Y₂S₃ from the Materials Project"]}}, "ground_state": {"method": "r²SCAN+rVV10", "program": "our DFT code", "energy_above_hull_meV_per_atom": 12, "magnetic_order": "none"}, "notes_on_the_results": {"notes": ["Aligned by the mean electrostatic potential, HSE06's valence-band top lies 0.25 eV below r²SCAN+rVV10's, and its conduction-band bottom 0.19 eV above r²SCAN+rVV10's, whose gap is 1.14 eV with the supercell's settings. Unless it is said below, a deep level stays put while those edges move, so its depth changes by that edge's shift.", "The level (+1/0) is shallow: no deeper state of its electron was found by a search that began in PBEsol, and a hydrogen-like model with a calculated band mass of 0.13 free-electron masses binds it by roughly 0.015 eV.", "At a charge of +1, it has 3 S at 2.61 Å and 1 P at 2.70 Å, where Cd had 1 P at 2.53 Å and 3 S at 2.57 Å.", "These energies put the crystal 12 meV per atom above its competing phases of other formulas, which is within the functional's error, so it is taken as level with them, which narrows the chemical potentials' range or fixes them.", "At a charge of −1 the extra electrons spread widely from each of the search's usual starting structures that settled in PBEsol, whose conduction band lies too low. So four distorted starting structures were relaxed again at a k-point where that band lies 0.53 eV higher. The lowest structure that kept those electrons localised gave no such state back at the usual k-point, with its atoms held. A DX centre isn't ruled out."], "on_the_method": {"known_error": "Twenty donors' levels were 0.15 eV from measured ones on average, but the seven deeper than 0.1 eV were 0.4 off and the worst 1.4; formation energies were 0.5 eV off for Schottky and Frenkel pairs, nearly all in halides, and a like calculation of neutral oxygen vacancies was 0.8 eV off."}}, "run_times": {"this_property": ["Our DFT code, r²SCAN single point, 2 runs (4 atoms): 5 s (108 k-points) and 9 s (392 k-points) on 4 vCPUs (AMD EPYC).", "Our DFT code, r²SCAN single point with band energies, 2 runs (4 atoms, 108 k-points): 5 s (bands at 3 k-points) and 8 s (bands at 68 k-points) on 4 vCPUs (AMD EPYC).", "Our DFT code, HSE06 single point (4 atoms, 196 k-points): 12 s on 16 vCPUs (AMD EPYC).", "Our DFT code, r²SCAN single point with band energies (4 atoms, 196 k-points, bands at 4 k-points): 5 s on 4 vCPUs (AMD EPYC 9R45).", "Our DFT code, r²SCAN DFPT Γ-point phonons, permittivity and Born charges with their ground state (4 atoms, 256 k-points, 864-point k-mesh for the density and further k-points of its own for the field's response): 62 s on 4 vCPUs (Intel Xeon 6975P-C).", "pydefect, finite-size charge corrections, 10 runs: 2 to 3 s each on 4 vCPUs (AMD EPYC), summing to 28 s.", "Its runs, timed or not, include those on the perfect crystal, and any on an element, but not those behind its hull of competing phases."]}}